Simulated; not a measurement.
{"formula": "C20H20AgF6N4P", "space_group": "I-4", "property": "electric field gradients and quadrupole couplings", "method": {"name": "r²SCAN+rVV10", "program": "dft", "known_error": "In our tests on 74 crystals, 83 quadrupole couplings of various elements lay typically 10% from the measured ones, and within 25% four times in five, though small ones can be far off."}, "notes": ["The gradients are for atoms at rest. Vzz is the tensor's principal value of largest size. A coupling is the size of eQVzz/h, for the isotope's tabulated quadrupole moment Q (Stone, IAEA, INDC(NDS)-0833, 2021). A site's number counts its element's sites in the structure's order.", "Our tests had no ²H, and no ¹⁴N in a molecule. Where water or a CH₃, NH₃ or NH₄ group turns, a measured coupling is an average, and can be far smaller.", "The remaining notes are on the crystal's structure and ground state.", "r²SCAN+rVV10 puts Cu's and Ag's filled d levels too high, so such a compound's gap is typically 0.6 to 1.1 eV too narrow, and can close."], "structure": {"cell": {"a": 13.404, "c": 5.838}, "sites": [["Ag", "2a", 0, 0, 0], ["C", "8g", 0.0657, 0.2174, 0.8347], ["C", "8g", 0.0962, 0.2912, 0.6838], ["C", "8g", 0.0957, 0.8533, 0.3711], ["C", "8g", 0.1543, 0.2642, 0.4961], ["C", "8g", 0.1647, 0.8194, 0.5303], ["P", "2c", 0, 0.5, 0.25], ["N", "8g", 0.0893, 0.1208, 0.8076], ["H", "8g", 0.0199, 0.2358, 0.9822], ["H", "8g", 0.0175, 0.8343, 0.3866], ["H", "8g", 0.0738, 0.3678, 0.7121], ["H", "8g", 0.1399, 0.7741, 0.6726], ["H", "8g", 0.1774, 0.3199, 0.3724], ["F", "4f", 0, 0.5, 0.5261], ["F", "8g", 0.0211, 0.6191, 0.2495]], "relaxed_in": "r²SCAN+rVV10", "starting_structure": "a measured one from the Crystallography Open Database"}, "values": {"sites": {"Ag": {"Vzz_1e21_V_per_m2": 8.98, "asymmetry": 0.0}, "C1": {"Vzz_1e21_V_per_m2": 2.98, "asymmetry": 0.76}, "C2": {"Vzz_1e21_V_per_m2": 3.33, "asymmetry": 0.07}, "C3": {"Vzz_1e21_V_per_m2": 3.01, "asymmetry": 0.74}, "C4": {"Vzz_1e21_V_per_m2": 3.99, "asymmetry": 0.01}, "C5": {"Vzz_1e21_V_per_m2": 3.12, "asymmetry": 0.07}, "P": {"Vzz_1e21_V_per_m2": -0.38, "asymmetry": 0.0}, "N": {"Vzz_1e21_V_per_m2": -7.84, "asymmetry": 0.3, "Vzz_axis": "at 59° to its shortest bond (to C)", "isotope": "14N", "quadrupole_coupling_size_MHz": 3.87, "highest_NQR_line_MHz": 3.2}, "H1": {"Vzz_1e21_V_per_m2": 2.78, "asymmetry": 0.07, "isotope": "2H", "quadrupole_coupling_size_MHz": 0.192, "highest_NQR_line_MHz": 0.148}, "H2": {"Vzz_1e21_V_per_m2": 2.81, "asymmetry": 0.08, "isotope": "2H", "quadrupole_coupling_size_MHz": 0.195, "highest_NQR_line_MHz": 0.15}, "H3": {"Vzz_1e21_V_per_m2": 2.79, "asymmetry": 0.05, "isotope": "2H", "quadrupole_coupling_size_MHz": 0.193, "highest_NQR_line_MHz": 0.147}, "H4": {"Vzz_1e21_V_per_m2": 2.91, "asymmetry": 0.06, "isotope": "2H", "quadrupole_coupling_size_MHz": 0.201, "highest_NQR_line_MHz": 0.154}, "H5": {"Vzz_1e21_V_per_m2": 2.81, "asymmetry": 0.04, "isotope": "2H", "quadrupole_coupling_size_MHz": 0.194, "highest_NQR_line_MHz": 0.147}, "F1": {"Vzz_1e21_V_per_m2": 18.7, "asymmetry": 0.01}, "F2": {"Vzz_1e21_V_per_m2": 19.1, "asymmetry": 0.0}}}, "ground_state": {"method": "r²SCAN+rVV10", "program": "dft", "energy_above_hull_meV_per_atom": 207, "magnetic_order": "none"}, "notes_on_the_results": {"notes": ["By Löwdin's projections, N's p orbital along the axis of Vzz holds 1.59 electrons, and the two across it 1.18 each on average. These counts move charge from anions to cations, so they compare only between sites with like neighbours, and to about 0.03 electron. In our tests such counts followed large changes of a gradient, but not always those of about 10%.", "The remaining notes are on the crystal's structure and ground state.", "Its volume ends 6% smaller than in the measured structure from which it began. The calculation leaves out thermal and zero-point expansion."]}, "run_times": {"this_property": ["r²SCAN+rVV10 single point with electric field gradients (52 atoms, 81 k-points): 20 s on 16 vCPUs (AMD EPYC).", "r²SCAN+rVV10 single point (52 atoms, 81 k-points): 28 s on 16 vCPUs (AMD EPYC).", "Together these used 13 vCPU-minutes."]}}